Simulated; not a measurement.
{"formula": "K2TlLaO4", "space_group": "P2/m", "property": "relaxed structure and formation energy", "method": {"name": "r²SCAN", "program": "our DFT code", "known_error": "On oxides and halides in our tests, it missed measured formation enthalpies by 0.07 eV per atom and volumes by 1% on average. Its competing phases and elements may have used any of our builds. Put on one zero, their energies agreed within 0.13 meV per atom in nine of ten, but about one magnetic run in fifty ended in another state."}, "notes": ["A learned potential took the relaxation's first steps, and DFT finished it. No distortion of lower symmetry was looked for, except any that an order of spins or orbitals brings, so the crystal may be unstable against one.", "The values with spin–orbit coupling rest on a further run, with no atom moved. All the others leave it out. In our tests on six compounds, our DFT code and VASP differed by 0.01 eV per atom on average in the coupling's effect on the formation energy.", "The hull is built from a list of measured and predicted phases of these elements, in the same method. Most of those were relaxed by a learned potential and then loosely by DFT, which in a few left the potential's cell as it was.", "Without spin–orbit coupling, which lowers free atoms of Tl, Pb, Bi and Po, the cohesive energy is too high.", "A label such as K1 counts that element's sites, in the structure's order.", "Our list of phases has no other structure of this formula, so none was compared.", "The gap in r²SCAN is typically 20 to 30% too narrow, by our tests."], "structure": {"cell": {"a": 6.095, "b": 3.605, "c": 6.597, "beta": 108.87}, "sites": [["K", "1a", 0, 0, 0], ["K", "1e", 0.5, 0.5, 0], ["Tl", "1f", 0, 0.5, 0.5], ["La", "1g", 0.5, 0, 0.5], ["O", "2m", 0.2206, 0, 0.6989], ["O", "2n", 0.2634, 0.5, 0.2999]], "relaxed_in": "r²SCAN", "before_relaxation": {"source": "a calculated one from the Alexandria database", "space_group": "P2/m", "cell": {"a": 6.196, "b": 3.621, "c": 6.695, "beta": 109.26}, "sites": [["K", "1a", 0, 0, 0], ["K", "1e", 0.5, 0.5, 0], ["Tl", "1f", 0, 0.5, 0.5], ["La", "1g", 0.5, 0, 0.5], ["O", "2m", 0.2216, 0, 0.6978], ["O", "2n", 0.2709, 0.5, 0.2994]]}}, "values": {"formation_energy_eV_per_atom": -1.979, "energy_above_hull_meV_per_atom": 45, "cohesive_energy_eV_per_atom": 4.36, "band_gap_eV": 1.46, "gap_is_direct": false, "least_direct_gap_eV": 1.74, "density_g_per_cm3": 5.88, "volume_Å3_per_atom": 17.15, "magnetic_order": "none", "formation_energy_with_spin_orbit_eV_per_atom": -1.967, "band_gap_with_spin_orbit_eV": 1.42, "least_direct_gap_with_spin_orbit_eV": 1.72, "dimensions_of_bonding": 3, "is_polar": false, "nearest_neighbours_Å": {"Tl–O": 2.37, "La–O": 2.42, "K–O": 2.73}, "neighbours": {"K1": "6 O (2 at 2.73 and 4 at 2.77 Å) [KO₆ octahedron, angles 78 to 102°]", "K2": "6 O (2 at 2.80 and 4 at 2.81 Å) [KO₆ octahedron, angles 80 to 100°]", "Tl": "6 O (4 at 2.37 and 2 at 2.39 Å) [TlO₆ octahedron, angles 81 to 99°]", "La": "6 O (4 at 2.42 and 2 at 2.46 Å) [LaO₆ octahedron, angles 84 to 96°]", "O1": "2 Tl at 2.37 Å, 1 La at 2.46 Å and 3 K (1 at 2.73 and 2 at 2.81 Å)", "O2": "1 Tl at 2.39 Å, 2 La at 2.42 Å and 3 K (2 at 2.77 and 1 at 2.80 Å)"}, "shortest_distances_of_other_pairs_Å": {"K–K": 3.54, "Tl–La": 3.54, "Tl–Tl": 3.6, "La–La": 3.6, "K–Tl": 3.7, "K–La": 3.7}, "lowest_mixture_of_other_formulas": [{"formula": "KLaO2", "space_group": "R-3m", "share_of_atoms": 0.5, "formation_energy_eV_per_atom": -2.865, "structure_is_from": "the Materials Project"}, {"formula": "KTlO2", "space_group": "R-3m", "share_of_atoms": 0.5, "formation_energy_eV_per_atom": -1.182, "structure_is_from": "the Materials Project"}], "energy_above_that_mixture_meV_per_atom": 45}, "notes_on_the_results": {"notes": ["Through its 6 O, Tl shares edges with 2 Tl and 4 La. Through its 6 O, La shares edges with 4 Tl and 2 La. That count leaves out K.", "The formation energy is relative to bcc K, hcp Tl, double hcp La and O₂ molecules.", "No moments survive from a start with parallel spins.", "The band gap is indirect, from the zone-boundary point k = (0.5, 0.5, −0.5) to Γ. The least direct gap lies at Γ. Here k is in the reciprocal axes of the conventional cell."]}, "run_times": {"relaxation_and_ground_state": ["The learned potential PET-MAD, first guess at the structure, which DFT may not use (8 atoms): 16 s on 4 vCPUs (AMD EPYC).", "Our DFT code, r²SCAN single point, 3 runs (8 atoms): from 4 s (50 k-points) to 20 s (280 k-points) on 4 vCPUs (Intel Xeon), summing to 36 s.", "Our DFT code, r²SCAN relaxation (8 atoms, 72 k-points, 5 steps): 13 s on 4 vCPUs (Intel Xeon).", "Our DFT code, r²SCAN single point with band energies, 2 runs (8 atoms, 72 k-points): 8 s (bands at 138 k-points) and 9 s (bands at 10 k-points) on 4 vCPUs (Intel Xeon).", "Our DFT code, r²SCAN+SOC single point with band energies (8 atoms, 50 k-points, bands at 13 k-points): 10 s on 4 vCPUs (Intel Xeon).", "Together these used 6.1 vCPU-minutes."]}}